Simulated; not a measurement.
{"formula": "MnTiO3", "space_group": "R-3", "property": "the optical frequencies, with the atoms that move in each", "method": {"name": "lattice dynamics at Γ, starting from the crystal as relaxed in PBE+U (U = 3.9 eV on Mn)", "program": "our DFT code", "run_in": "PBE+U", "as_run": ["Our DFT code calculated the vibrations at Γ by perturbation theory in PBE+U, for the relaxed crystal, in its magnetic order."], "in_general": "The harmonic frequencies at the zone centre of the primitive cell are calculated in the ground state's own method and magnetic order, for a metal or an insulator. They leave out the longitudinal shift, anharmonicity and the rest of the zone, so they can't show that a crystal is stable. Against 15 or more crystals' measurements, r²SCAN's and HSE06's highest frequency was typically 2 or 3% off, more if soft. Our DFT code gives the force constants, or VASP the forces on displaced atoms, from which our own scripts take them. The scripts impose the crystal's symmetry and the acoustic sum rule, and find the modes."}, "notes": ["Our DFT code calculated the vibrations at Γ by perturbation theory in PBE+U, for the relaxed crystal, in its magnetic order."], "structure": {"cell": {"a": 5.187, "c": 14.506}, "sites": [["Mn", "6c", 0, 0, 0.1406], ["Ti", "6c", 0, 0, 0.3535], ["O", "18f", 0.0129, 0.3779, 0.9232]], "relaxed_in": "PBE+U (U = 3.9 eV on Mn)", "starting_structure": "a measured one from the Crystallography Open Database"}, "values": {"lowest_optical_vibration_at_Γ_in_cm⁻¹": 150, "highest_vibration_at_Γ_without_the_longitudinal_shift_in_cm⁻¹": 659}, "notes_on_the_results": {"notes": ["Optical vibrations at Γ in cm⁻¹, each with the element that has the largest share of its kinetic energy: 150 (90% Mn), 185 (×2, 87% Mn), 190 (×2, 56% Mn), 202 (55% Mn), 225 (89% Ti), 247 (×2, 88% O), 259 (×2, 69% O), 300 (×2, 49% O), 336 (99% O), 354 (75% O), 382 (×2, 91% O), 439 (100% O), 445 (×2, 69% O), 455 (58% O), 486 (×2, 86% O), 572 (×2, 85% O), 657 (94% O), 659 (98% O). In a polar crystal these are the transverse frequencies.", "Each element's frequency in cm⁻¹, if one of its atoms moved in every primitive cell, all in step, with the other atoms held, as a root mean square over sites and directions: Mn 183, Ti 325 and O 420. The root mean square of all the frequencies at Γ, with the three acoustic ones as zero, is 366 cm⁻¹."]}, "run_times": {"this_calculation": ["Our DFT code, PBE+U DFPT Γ-point phonons with their ground state (10 atoms, 162 k-points, spin-polarised): 3.0 min on 16 vCPUs (AMD EPYC)."]}}